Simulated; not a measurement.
{"formula": "Ho(SeO3)Cl", "space_group": "Pnma", "property": "electronic permittivity and Born charges", "method": {"name": "HSE06 perturbation theory, with the ions held, on the structure from r²SCAN", "program": "our DFT code", "known_error": "In our tests of HSE06 on 19 crystals without moments, the electronic permittivity was typically 2% from the measured one, and at worst 35% too low, but no tested crystal had 4f in the core."}, "notes": ["The indices and the reflectance, at normal incidence, hold well below the gap and above the vibrations, and the polarisability is by Clausius and Mossotti's relation. A single permittivity is a mean over directions, and the single index and the reflectance follow from the mean electronic permittivity. The principal indices are listed lowest first, and the birefringence is their spread.", "Tensors have x along a and y in the plane of a and b, and a Born tensor is that of the atom at its site's listed position, with a row for each direction of the field. An element's sites are numbered in the structure's order.", "The structure's stability wasn't tested in HSE06.", "The remaining notes are on the crystal's structure and ground state.", "Ho is calculated as trivalent, with its 4f electrons held in the core, so their moment and levels are left out. Its PAW file is pslibrary's, regenerated with an added f projector that was set by agreement with VASP.", "The gap in r²SCAN is usually too narrow, but the 4f levels that are left out, above all Pr's and Tb's, can really lie inside a wide gap, and make the real one narrower still."], "values": {"electronic_permittivity": 3.06, "refractive_index": 1.75, "principal_refractive_indices": [1.707, 1.746, 1.796], "birefringence": 0.09, "reflectance_below_the_gap": 0.074, "electronic_polarisability_Å3_per_formula_unit": 10.7, "electronic_permittivity_tensor": [[2.91, 0, 0], [0, 3.05, 0], [0, 0, 3.23]], "born_charges_e": [{"site": "Ho", "mean": 4.07, "tensor": [[3.79, 0, -0.22], [0, 4.1, 0], [-0.04, 0, 4.34]]}, {"site": "Se", "mean": 2.88, "tensor": [[2.28, 0, -0.73], [0, 2.98, 0], [-0.54, 0, 3.37]]}, {"site": "Cl", "mean": -1.27, "tensor": [[-1.45, 0, -0.56], [0, -0.79, 0], [-0.59, 0, -1.55]]}, {"site": "O1", "mean": -1.85, "tensor": [[-1.14, 0, 0.96], [0, -0.82, 0], [0.14, 0, -3.59]]}, {"site": "O2", "mean": -1.92, "tensor": [[-1.74, -0.24, -0.38], [-0.77, -2.73, -0.31], [-0.81, -0.5, -1.28]]}]}, "structure": {"cell": {"a": 7.267, "b": 6.902, "c": 8.751}, "sites": [["Ho", "4c", 0.1023, 0.25, 0.0386], ["Se", "4c", 0.211, 0.25, 0.6327], ["Cl", "4c", 0.4344, 0.25, 0.1851], ["O", "4c", 0.2502, 0.25, 0.821], ["O", "8d", 0.1402, 0.5725, 0.0692]], "relaxed_in": "r²SCAN", "starting_structure": "a measured one from the Crystallography Open Database"}, "ground_state": {"method": "r²SCAN", "program": "our DFT code", "energy_above_hull_meV_per_atom": 0, "magnetic_order_without_4f_moments": "none"}, "run_times": {"this_property": ["Our DFT code, HSE06 single point (24 atoms, 8 k-points): 64 s on 16 vCPUs (AMD EPYC).", "Our DFT code, HSE06 DFPT permittivity and Born charges with their ground state (24 atoms, 8 k-points): 10 min on 16 vCPUs (AMD EPYC).", "Together these used 2.9 vCPU-hours."]}}